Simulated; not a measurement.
{"formula": "TiCoSb", "space_group": "F-43m", "property": "point defect", "of": {"defect": "As on Sb's site"}, "method": {"name": "r²SCAN supercell at one k-point, searched from several starting structures in PBEsol, corrected for its size, and set against HSE06's band edges", "program": "VASP 6.6.1, with our DFT code for the band edges and the permittivity, and pydefect 0.10.1 for the correction", "known_error": "This sort of defect wasn't checked systematically, but donors' levels deeper than 0.1 eV were 0.4 eV from measured ones on average, and anion vacancies' 0.6 eV; formation energies were 0.5 eV off for Schottky and Frenkel pairs, nearly all in halides, and a like calculation of neutral oxygen vacancies was 0.8 eV off."}, "notes": ["An electron that might trap itself beside it wasn't sought. Only the nearest neighbours are listed, so longer bonds may be left out. HSE06 may make the gap of a non-magnetic compound of Co far too wide, as it does pyrite's by over 1 eV, so levels may lie nearer one edge or both than is given. The edges' error also passes into the formation energies of charged states, and of those with a shallow or localised carrier.", "The remaining notes are on the crystal's structure and ground state.", "The gap in r²SCAN is typically 20 to 30% too narrow, by our tests."], "values": {"host_band_gap_eV": 1.41, "stable_charges": [0], "transition_levels": [], "formation_energy_with_fermi_level_at_valence_band_top_eV": {"0": 0.22}, "formation_energy_with_fermi_level_in_mid_gap_eV": 0.22, "growth_for_these_energies": {"favours_the_defect": "most", "chemical_potentials_from_elements_at_0_K_eV": {"As": -0.79, "Sb": -0.19}, "in_equilibrium_with": ["solid TiCoAs (structure by analogy)"]}}, "structure": {"cell": {"a": 5.853}, "sites": [["Ti", "4a", 0, 0, 0], ["Co", "4c", 0.25, 0.25, 0.25], ["Sb", "4b", 0.5, 0.5, 0.5]], "relaxed_in": "r²SCAN", "starting_structure": "a calculated one from the Materials Project"}, "ground_state": {"method": "r²SCAN", "program": "our DFT code", "energy_above_hull_meV_per_atom": 0, "magnetic_order": "none"}, "notes_on_the_results": {"notes": ["Charges from +2 to −2 were calculated, in a supercell of 48 atoms whose images lie 10.1 Å apart. There, at one mean-value k-point, away from Γ, VASP relaxed 13 defect structures with PBEsol, and then, with r²SCAN, the best at each charge that the defect held. A relaxation stops, often at its first step in the second functional, once it is predicted to gain under 4 meV more in the first or 8 meV in the second, and that gain is counted. One that runs out of steps may have up to 50 meV left. The size correction (after Kumagai and Oba) uses a static permittivity of 29.", "Aligned by the mean electrostatic potential, HSE06's valence-band top lies 0.24 eV below r²SCAN's, and its conduction-band bottom 0.02 eV below r²SCAN's, whose gap is 1.19 eV with the supercell's settings. These values leave out spin–orbit coupling, which narrows the ground state's gap by 0.02 eV. Unless it is said below, a deep level stays put while those edges move, so its depth changes by that edge's shift.", "The defect is neutral at every Fermi level, with no level in the gap.", "At a charge of 0, it has 4 Co at 2.45 Å and 6 Ti at 2.86 Å, where Sb had 4 Co at 2.53 Å and 6 Ti at 2.93 Å."]}, "run_times": {"this_property": ["Our DFT code, r²SCAN single point (3 atoms, 6×6×6 k-mesh): 4 s on 4 vCPUs (Intel Xeon 6975P-C).", "Our DFT code, HSE06 single point with band energies (3 atoms, 7×7×7 k-mesh, bands at 5 k-points): 44 s on 16 vCPUs (AMD EPYC).", "Our DFT code, r²SCAN single point with band energies (3 atoms, 7×7×7 k-mesh, bands at 4 k-points): 5 s on 4 vCPUs (AMD EPYC).", "Our DFT code, r²SCAN DFPT Γ-point phonons, permittivity and Born charges with their ground state (3 atoms, 7×7×7 k-mesh, further k-points of its own for the field's response): 8 s on 4 vCPUs (AMD EPYC).", "pydefect, finite-size charge corrections, 12 runs: 2 to 3 s each on 4 vCPUs (AMD EPYC), summing to 34 s.", "Its runs, timed or not, include those on the perfect crystal, and any on an element, but not those behind its hull of competing phases."]}}